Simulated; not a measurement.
{"formula": "RbCrCl3", "space_group": "P-1", "property": "band gap", "method": {"name": "HSE06, without phonons or spin–orbit coupling", "program": "dft", "known_error": "In our tests on 44 magnetic insulators of 3d metals, HSE06 missed the measured gap, mostly an edge of absorption, by 0.7 eV on average, and was usually too wide."}, "notes": ["Whether the gap is direct is judged in the zone of the magnetic cell, which is twice as large as the crystal's primitive cell and folds its bands.", "Excitations within a partly filled d shell can absorb light far below this gap.", "The remaining notes are on the crystal's structure and ground state.", "r²SCAN+U+rVV10 can choose the wrong magnetic order, or give one to a crystal that really has none.", "With a U, an order of the d orbitals can distort a crystal far more than it really does."], "structure": {"cell": {"a": 6.209, "b": 6.907, "c": 6.92, "alpha": 61.02, "beta": 89.94, "gamma": 87.79}, "sites": [["Rb", "2i", 0.246, 0.6665, 0.6636], ["Cr", "1a", 0, 0, 0], ["Cr", "1d", 0.5, 0, 0], ["Cl", "2i", 0.1975, 0.165, 0.6652], ["Cl", "2i", 0.2419, 0.1585, 0.1563], ["Cl", "2i", 0.3103, 0.6648, 0.1636]], "relaxed_in": "r²SCAN+U+rVV10 (U = 1 eV on Cr)", "starting_structure": "a calculated one from the Materials Project"}, "values": {"band_gap_eV": 3.32, "gap_type": "indirect, but nearly direct", "least_direct_gap_eV": 3.34, "sizes_of_the_largest_moments_within_atomic_spheres_μB": {"Cr": 3.42}}, "ground_state": {"method": "r²SCAN+U+rVV10", "program": "dft", "energy_above_hull_meV_per_atom": 0, "band_gap_eV": 1.64, "magnetic_order": "antiferromagnetic"}, "notes_on_the_results": {"notes": ["The remaining notes are on the crystal's structure and ground state.", "The crystal's relaxation began in space group C2/m with 10 atoms in the primitive cell, and didn't keep that symmetry."]}, "run_times": {"this_property": ["HSE06 single point with band energies (20 atoms, 18 k-points, bands at 9 k-points, spin-polarised): 54 s on 32 vCPUs (AMD EPYC)."]}}